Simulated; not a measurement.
{"material": "CuPd(110) on Ta-ended TaN(10−11) (tungsten carbide structure)", "family": "metal films on conducting carbides and nitrides", "design": {"metal": "CuPd(110)", "substrate": "theta-TaN(10-11):Ta"}, "interface": "CuPd(110) on Ta-ended TaN(10−11) (tungsten carbide structure)", "metal_structure": "caesium chloride", "model": "A clean film on a clean face, at 0 K. It is strained to a common cell with at least six of its atoms to a layer, and never to a smaller one or a multiple of that, even where the two lattices match, so it usually meets the face at many different sites. The work of adhesion is the work to part them, or twice the metal's surface energy if that is less. The contact angle follows from it by the Young–Dupré equation.", "method": "r²SCAN+rVV10 with PAW at 450 eV, in the DFT code. The learned potential PET-MAD searched for the face's reconstruction and the film's placing, and DFT relaxed the lowest that it found, with the ceramic's lower half held and the film's outer layers rigid. There is no dipole correction. Each material's crystal and surface energy, and an insulator's band edges, were calculated once beforehand, and aren't among this design's timed runs.", "check_against_measurements": {"summary": "The work of adhesion was compared with published wetting, mostly read at second hand (Samsonov 1980, Xiao 1996, Nicholas 1998, Frage 2002, and others). Nearly all is of liquid drops, whose works were divided by 0.78, the median ratio of the liquids' measured tensions to the calculated surface energies. Only six pairs on these crystals were scored, too few for a verdict. Changes between Ag, Cu, Co and Ni on TiN were 0.89 J/m² off, against 1.68 for predicting none. The one change of substrate was 2.7 J/m² off, against a single doubtful angle for Co on ZrN, so the least change is supported only for a change of metal. On TiN and TiC, Ag, Cu, Co and Sn came out 0.5 to 1.2 J/m² too high. Pairs that reacted in the laboratory or were disputed were left out, though some are allowed here, such as Co on TiC. The angle was not scored, and the height is unchecked. Those six are all on the rock salt structure. Two that were found later, Cu on Mo₂C and Ag on Ti₂SnC, were missed by 0.1 and 0.2 J/m². The second was calculated to wet fully, so its value is just twice silver's surface energy. The other structures are unchecked, as are films of Sb, Bi and compounds.", "properties": {"work of adhesion": {"bar": "missed, with an error in a change of 1.30 J/m² where at most 0.45 was allowed, on 4 independent changes where 8 were needed", "least_change_taken_as_resolved": "1.5 J/m²"}}}, "warnings": ["This face's ending names its highest atoms, or an ionic crystal's highest cation, which needn't make up its whole outer plane.", "The film is perfectly ordered, and none of its elements is let gather at a face. Its contact angle is only formal."], "work_of_adhesion_J_per_m2": 3.9, "work_to_part_J_per_m2": 4.37, "work_to_part_before_sides_relax_J_per_m2": 4.58, "work_to_part_by_PET_MAD_J_per_m2": 3.42, "given_back_as_sides_relax_J_per_m2": {"film": 0.1, "ceramic": 0.11}, "contact_angle_degrees": 0, "metal_surface_energy_J_per_m2": 1.95, "ceramic_surface_energy_mean_of_both_faces_J_per_m2": 3.71, "first_layer_above_highest_ceramic_atom_angstrom": 2.22, "first_layer_to_nearest_ceramic_atom": {"Cu–N": {"least_angstrom": 2.63, "mean_angstrom": 3.07, "film_atoms": 8, "film_atoms_near_the_least": 3, "near_means_within_angstrom": 0.35}, "Cu–Ta": {"least_angstrom": 2.46, "mean_angstrom": 2.7, "film_atoms": 8, "film_atoms_near_the_least": 6, "near_means_within_angstrom": 0.35}, "Pd–N": {"least_angstrom": 2.52, "mean_angstrom": 3.01, "film_atoms": 8, "film_atoms_near_the_least": 2, "near_means_within_angstrom": 0.35}, "Pd–Ta": {"least_angstrom": 2.5, "mean_angstrom": 2.62, "film_atoms": 8, "film_atoms_near_the_least": 8, "near_means_within_angstrom": 0.35}}, "in_the_top_angstrom_of_a_cell_of_the_bare_face": "1 Ta and 1 N", "area_angstrom2": 101.2, "film_principal_strains": [0.039, -0.0213], "angle_as_laid_between_film_shortest_in_plane_bond_and_face_shortest_repeat_degrees": 16.2, "k_mesh": [5, 2, 1], "crystals": ["TaN is indexed in P-6m2, with a = 2.930 Å, c = 2.880 Å, as DFT relaxed it. It started from the Crystallography Open Database's entry 1538016, which PET-MAD relaxed first.", "CuPd is indexed in Pm-3m, with a = 2.966 Å, as DFT relaxed it. It started from the Crystallography Open Database's entry 9008813, which PET-MAD relaxed first."], "structure_relaxed_by_PET_MAD": {"cell_angstrom": [[-5.153, -2.737, 0.0], [6.057, -16.423, 0.0], [0.0, 0.0, 27.547]], "elements": ["N", "N", "N", "N", "N", "N", "N", "N", "N", "Ta", "Ta", "Ta", "Ta", "Ta", "Ta", "Ta", "Ta", "Ta", "N", "N", "N", "N", "N", "N", "N", "N", "N", "Ta", "Ta", "Ta", "Ta", "Ta", "Ta", "Ta", "Ta", "Ta", "N", "N", "N", "N", "N", "N", "N", "N", "N", "Ta", "Ta", "Ta", "Ta", "Ta", "Ta", "Ta", "Ta", "Ta", "N", "N", "N", "N", "N", "N", "N", "N", "N", "Ta", "Ta", "Ta", "Ta", "Ta", "Ta", "Ta", "Ta", "Ta", "N", "N", "N", "N", "N", "N", "N", "N", "N", "Ta", "Ta", "Ta", "Ta", "Ta", "Ta", "Ta", "Ta", "Ta", "Pd", "Pd", "Pd", "Pd", "Pd", "Pd", "Pd", "Pd", "Cu", "Cu", "Cu", "Cu", "Cu", "Cu", "Cu", "Cu", "Pd", "Pd", "Pd", "Pd", "Pd", "Pd", "Pd", "Pd", "Cu", "Cu", "Cu", "Cu", "Cu", "Cu", "Cu", "Cu", "Pd", "Pd", "Pd", "Pd", "Pd", "Pd", "Pd", "Pd", "Cu", "Cu", "Cu", "Cu", "Cu", "Cu", "Cu", "Cu", "Pd", "Pd", "Pd", "Pd", "Pd", "Pd", "Pd", "Pd", "Cu", "Cu", "Cu", "Cu", "Cu", "Cu", "Cu", "Cu"], "positions_angstrom": [[-0.155, -14.056, 5.5], [0.889, -11.319, 5.5], [1.934, -8.582, 5.5], [-2.174, -8.582, 5.5], [-1.13, -5.844, 5.5], [-0.085, -3.107, 5.5], [-4.193, -3.107, 5.5], [2.908, -16.793, 5.5], [3.953, -14.056, 5.5], [2.081, -14.909, 5.764], [3.126, -12.172, 5.764], [-0.982, -12.172, 5.764], [0.062, -9.435, 5.764], [1.107, -6.698, 5.764], [-3.001, -6.698, 5.764], [-1.956, -3.96, 5.764], [-0.912, -1.223, 5.764], [1.037, -17.647, 5.764], [1.006, -16.066, 7.324], [2.05, -13.329, 7.324], [3.095, -10.591, 7.324], [-1.013, -10.591, 7.324], [0.032, -7.854, 7.324], [1.076, -5.117, 7.324], [-3.032, -5.117, 7.324], [-1.988, -2.38, 7.324], [5.114, -16.066, 7.324], [-0.01, -14.109, 7.636], [1.035, -11.372, 7.636], [2.079, -8.635, 7.636], [-2.029, -8.635, 7.636], [-0.984, -5.898, 7.636], [0.06, -3.16, 7.636], [-4.048, -3.16, 7.636], [3.054, -16.847, 7.636], [4.098, -14.109, 7.636], [4.144, -12.557, 9.235], [0.035, -12.557, 9.235], [1.08, -9.82, 9.235], [2.125, -7.083, 9.235], [-1.984, -7.083, 9.235], [-0.939, -4.346, 9.235], [0.106, -1.608, 9.235], [2.054, -18.032, 9.235], [3.099, -15.294, 9.235], [1.053, -16.082, 9.549], [2.096, -13.345, 9.544], [3.14, -10.606, 9.544], [-0.967, -10.603, 9.55], [0.078, -7.868, 9.556], [1.123, -5.134, 9.558], [-2.986, -5.134, 9.554], [-1.944, -2.396, 9.552], [5.159, -16.079, 9.551], [1.103, -14.532, 11.145], [2.147, -11.795, 11.123], [3.197, -9.061, 11.145], [-0.913, -9.058, 11.156], [0.13, -6.324, 11.155], [1.168, -3.585, 11.155], [-2.942, -3.586, 11.144], [4.162, -17.267, 11.151], [5.212, -14.534, 11.14], [4.188, -12.574, 11.459], [0.081, -12.576, 11.449], [1.138, -9.841, 11.473], [2.182, -7.113, 11.495], [-1.936, -7.105, 11.493], [-0.901, -4.363, 11.486], [0.146, -1.625, 11.47], [2.103, -18.049, 11.483], [3.144, -15.308, 11.48], [-0.875, -13.784, 12.938], [0.174, -11.051, 12.941], [1.238, -8.324, 12.969], [-2.888, -8.312, 12.998], [-1.858, -5.578, 12.993], [-0.824, -2.818, 12.95], [-4.915, -2.816, 12.986], [2.196, -16.506, 12.977], [3.223, -13.764, 12.939], [1.104, -14.52, 13.424], [2.158, -11.849, 13.401], [3.274, -9.109, 13.43], [-0.837, -9.072, 13.421], [0.178, -6.311, 13.429], [1.181, -3.592, 13.434], [-2.928, -3.606, 13.428], [4.213, -17.278, 13.423], [5.248, -14.505, 13.416], [-4.514, -4.905, 15.618], [-1.996, -3.496, 15.799], [0.081, -7.446, 15.727], [2.334, -10.843, 15.697], [4.427, -14.966, 15.746], [-2.561, -8.566, 15.477], [-0.189, -12.544, 15.626], [1.866, -16.152, 15.554], [-1.84, -1.018, 15.901], [-4.352, -2.312, 15.626], [-2.132, -6.033, 15.584], [-0.177, -9.986, 15.782], [2.191, -13.5, 15.688], [0.233, -4.766, 15.67], [-2.58, -11.053, 15.788], [-0.554, -15.106, 15.592], [-0.379, -0.476, 17.854], [-3.011, -1.928, 17.897], [-0.822, -5.664, 17.832], [1.306, -9.365, 17.836], [3.525, -13.216, 17.839], [-3.406, -7.004, 17.765], [-1.214, -10.853, 17.91], [0.919, -14.524, 17.762], [-0.555, -3.052, 17.842], [-3.197, -4.485, 17.835], [-1.136, -8.272, 17.797], [1.18, -11.957, 17.791], [3.217, -15.79, 17.841], [1.586, -6.813, 17.776], [-1.426, -13.392, 17.828], [0.751, -17.077, 17.78], [-4.447, -5.2, 19.949], [-1.87, -3.831, 19.949], [0.288, -7.595, 19.949], [2.446, -11.358, 19.949], [4.604, -15.122, 19.949], [-2.289, -8.963, 19.949], [-0.13, -12.727, 19.949], [2.028, -16.491, 19.949], [-1.661, -1.265, 19.949], [-4.238, -2.633, 19.949], [-2.08, -6.397, 19.949], [0.079, -10.161, 19.949], [2.237, -13.925, 19.949], [0.497, -5.028, 19.949], [-2.498, -11.53, 19.949], [-0.339, -15.293, 19.949], [-0.373, -0.58, 22.046], [-2.95, -1.949, 22.046], [-0.791, -5.713, 22.046], [1.367, -9.477, 22.046], [3.525, -13.24, 22.046], [-3.368, -7.082, 22.046], [-1.21, -10.845, 22.046], [0.949, -14.609, 22.046], [-0.582, -3.147, 22.047], [-3.159, -4.515, 22.047], [-1.0, -8.279, 22.047], [1.158, -12.043, 22.047], [3.316, -15.806, 22.047], [1.576, -6.91, 22.047], [-1.418, -13.411, 22.047], [0.74, -17.175, 22.047]]}, "structure_relaxed_by_DFT": {"cell_angstrom": [[-5.153, -2.737, 0.0], [6.057, -16.423, 0.0], [0.0, 0.0, 27.547]], "elements": ["N", "N", "N", "N", "N", "N", "N", "N", "N", "Ta", "Ta", "Ta", "Ta", "Ta", "Ta", "Ta", "Ta", "Ta", "N", "N", "N", "N", "N", "N", "N", "N", "N", "Ta", "Ta", "Ta", "Ta", "Ta", "Ta", "Ta", "Ta", "Ta", "N", "N", "N", "N", "N", "N", "N", "N", "N", "Ta", "Ta", "Ta", "Ta", "Ta", "Ta", "Ta", "Ta", "Ta", "N", "N", "N", "N", "N", "N", "N", "N", "N", "Ta", "Ta", "Ta", "Ta", "Ta", "Ta", "Ta", "Ta", "Ta", "N", "N", "N", "N", "N", "N", "N", "N", "N", "Ta", "Ta", "Ta", "Ta", "Ta", "Ta", "Ta", "Ta", "Ta", "Pd", "Pd", "Pd", "Pd", "Pd", "Pd", "Pd", "Pd", "Cu", "Cu", "Cu", "Cu", "Cu", "Cu", "Cu", "Cu", "Pd", "Pd", "Pd", "Pd", "Pd", "Pd", "Pd", "Pd", "Cu", "Cu", "Cu", "Cu", "Cu", "Cu", "Cu", "Cu", "Pd", "Pd", "Pd", "Pd", "Pd", "Pd", "Pd", "Pd", "Cu", "Cu", "Cu", "Cu", "Cu", "Cu", "Cu", "Cu", "Pd", "Pd", "Pd", "Pd", "Pd", "Pd", "Pd", "Pd", "Cu", "Cu", "Cu", "Cu", "Cu", "Cu", "Cu", "Cu"], "positions_angstrom": [[-0.155, -14.056, 5.5], [0.889, -11.319, 5.5], [1.934, -8.582, 5.5], [-2.174, -8.582, 5.5], [-1.13, -5.844, 5.5], [-0.085, -3.107, 5.5], [-4.193, -3.107, 5.5], [2.908, -16.793, 5.5], [3.953, -14.056, 5.5], [2.081, -14.909, 5.764], [3.126, -12.172, 5.764], [-0.982, -12.172, 5.764], [0.062, -9.435, 5.764], [1.107, -6.698, 5.764], [-3.001, -6.698, 5.764], [-1.956, -3.96, 5.764], [-0.912, -1.223, 5.764], [1.037, -17.647, 5.764], [1.006, -16.066, 7.324], [2.05, -13.329, 7.324], [3.095, -10.591, 7.324], [-1.013, -10.591, 7.324], [0.032, -7.854, 7.324], [1.076, -5.117, 7.324], [-3.032, -5.117, 7.324], [-1.988, -2.38, 7.324], [5.114, -16.066, 7.324], [-0.01, -14.109, 7.636], [1.035, -11.372, 7.636], [2.079, -8.635, 7.636], [-2.029, -8.635, 7.636], [-0.984, -5.898, 7.636], [0.06, -3.16, 7.636], [-4.048, -3.16, 7.636], [3.054, -16.847, 7.636], [4.098, -14.109, 7.636], [4.144, -12.557, 9.235], [0.035, -12.557, 9.235], [1.08, -9.82, 9.235], [2.125, -7.083, 9.235], [-1.984, -7.083, 9.235], [-0.939, -4.346, 9.235], [0.106, -1.608, 9.235], [2.054, -18.032, 9.235], [3.099, -15.294, 9.235], [1.048, -16.081, 9.55], [2.092, -13.344, 9.544], [3.135, -10.605, 9.544], [-0.972, -10.603, 9.55], [0.073, -7.868, 9.553], [1.116, -5.134, 9.555], [-2.993, -5.133, 9.552], [-1.95, -2.394, 9.549], [5.154, -16.079, 9.55], [1.097, -14.532, 11.14], [2.145, -11.795, 11.122], [3.191, -9.058, 11.141], [-0.917, -9.058, 11.151], [0.124, -6.323, 11.147], [1.164, -3.586, 11.147], [-2.946, -3.58, 11.139], [4.157, -17.265, 11.14], [5.208, -14.532, 11.14], [4.186, -12.573, 11.449], [0.079, -12.577, 11.446], [1.138, -9.839, 11.462], [2.176, -7.11, 11.475], [-1.939, -7.102, 11.472], [-0.902, -4.36, 11.467], [0.145, -1.626, 11.456], [2.101, -18.048, 11.471], [3.142, -15.313, 11.467], [-0.892, -13.775, 12.906], [0.158, -11.04, 12.923], [1.21, -8.307, 12.935], [-2.916, -8.302, 12.958], [-1.882, -5.568, 12.954], [-0.837, -2.809, 12.913], [-4.936, -2.815, 12.956], [2.175, -16.502, 12.956], [3.208, -13.764, 12.914], [1.109, -14.516, 13.405], [2.155, -11.832, 13.388], [3.257, -9.102, 13.42], [-0.858, -9.062, 13.401], [0.161, -6.312, 13.403], [1.177, -3.591, 13.416], [-2.938, -3.622, 13.404], [4.215, -17.275, 13.416], [5.229, -14.522, 13.396], [-4.53, -4.904, 15.588], [-2.007, -3.461, 15.733], [0.103, -7.447, 15.689], [2.311, -10.833, 15.672], [4.446, -14.938, 15.73], [-2.543, -8.54, 15.435], [-0.197, -12.545, 15.567], [1.841, -16.136, 15.478], [-1.878, -0.978, 15.872], [-4.356, -2.314, 15.581], [-2.122, -6.001, 15.538], [-0.201, -9.981, 15.752], [2.186, -13.488, 15.649], [0.222, -4.76, 15.643], [-2.58, -11.044, 15.774], [-0.579, -15.09, 15.571], [-0.375, -0.487, 17.774], [-3.0, -1.939, 17.83], [-0.814, -5.687, 17.768], [1.297, -9.36, 17.77], [3.527, -13.227, 17.778], [-3.408, -7.005, 17.688], [-1.2, -10.88, 17.846], [0.919, -14.534, 17.692], [-0.557, -3.071, 17.781], [-3.179, -4.491, 17.767], [-1.145, -8.291, 17.729], [1.182, -11.969, 17.734], [3.211, -15.804, 17.771], [1.61, -6.818, 17.715], [-1.418, -13.409, 17.765], [0.771, -17.088, 17.729], [-4.449, -5.198, 19.863], [-1.872, -3.829, 19.863], [0.286, -7.593, 19.863], [2.445, -11.357, 19.863], [4.603, -15.12, 19.863], [-2.29, -8.962, 19.863], [-0.132, -12.725, 19.863], [2.026, -16.489, 19.863], [-1.663, -1.263, 19.863], [-4.24, -2.632, 19.863], [-2.081, -6.395, 19.863], [0.077, -10.159, 19.863], [2.236, -13.923, 19.863], [0.495, -5.027, 19.863], [-2.499, -11.528, 19.863], [-0.341, -15.291, 19.863], [-0.375, -0.579, 21.961], [-2.951, -1.947, 21.961], [-0.793, -5.711, 21.961], [1.365, -9.475, 21.961], [3.524, -13.238, 21.961], [-3.369, -7.08, 21.961], [-1.211, -10.843, 21.961], [0.947, -14.607, 21.961], [-0.584, -3.145, 21.961], [-3.16, -4.514, 21.961], [-1.002, -8.277, 21.961], [1.156, -12.041, 21.961], [3.315, -15.805, 21.961], [1.574, -6.908, 21.961], [-1.42, -13.41, 21.961], [0.738, -17.173, 21.961]]}, "work_of_adhesion_is_capped": "The calculated work to part is larger than the metal's own work of cohesion, so the work of adhesion is the latter. The work to part is the interface's, and a margin of under about 0.1 J/m² doesn't settle which would break first.", "run_times": ["search of a film's placings with PET-MAD (154 atoms): 104 s on 16 vCPUs (AMD EPYC).", "r²SCAN+rVV10 relaxation of a slab, 5 runs (64 to 154 atoms): 69 to 554 s each on 16 vCPUs (AMD EPYC, Intel Xeon)."]}